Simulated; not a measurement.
{"formula": "TlMn3O8", "space_group": "C2/m", "property": "relaxed structure and formation energy", "method": {"name": "r²SCAN+U (U = 1.7 eV on Mn)", "program": "our DFT code", "known_error": "On oxides and halides with a U in our tests, it missed measured formation enthalpies by 0.03 eV per atom and volumes by 1% on average. Its competing phases and elements may have used any of our builds. Put on one zero, their energies agreed within 0.13 meV per atom in nine of ten, but about one magnetic run in fifty ended in another state."}, "notes": ["A learned potential took the relaxation's first steps, and DFT finished it. No distortion of lower symmetry was looked for, except any that an order of spins or orbitals brings, so the crystal may be unstable against one.", "The values with spin–orbit coupling rest on a further run, with no atom moved and the spins started along c. All the others leave it out. In our tests on six compounds, our DFT code and VASP differed by 0.01 eV per atom on average in the coupling's effect on the formation energy.", "The hull is built from a list of measured and predicted phases of these elements, in the same method. Most of those were relaxed by a learned potential and then loosely by DFT, which in a few left the potential's cell as it was.", "The energies of the metals with a U, and of O₂, F₂ and Cl₂, each have a shift that is fitted to measured formation enthalpies.", "The states at the Fermi level are averaged over about 0.1 eV.", "A label such as Mn1 counts that element's sites, in the structure's order.", "The formation energy is relative to hcp Tl, Mn's fitted energy and O₂'s fitted energy.", "Our list of phases has no other structure of this formula, so none was compared.", "r²SCAN+U can choose the wrong magnetic order, or give one to a crystal that really has none."], "caution": "Some of these results are doubtful; see the notes after them.", "values": {"formation_energy_eV_per_atom": -1.27, "energy_above_hull_meV_per_atom": 302, "band_gap_eV": 0.0, "states_at_fermi_level_per_eV_per_atom": 0.26, "unenhanced_sommerfeld_coefficient_mJ_per_K2_per_mol_of_atoms": 0.62, "density_g_per_cm3": 4.94, "volume_Å3_per_atom": 13.93, "magnetic_order": "ferromagnetic", "kind_of_order_is_decided_in_this_method": false, "net_moment_μB_per_formula_unit": 6.0, "formation_energy_with_spin_orbit_eV_per_atom": -1.254, "band_gap_with_spin_orbit_eV": 0.0, "states_at_fermi_level_with_spin_orbit_per_eV_per_atom": 0.26, "dimensions_of_bonding": 3, "is_polar": false, "nearest_neighbours_Å": {"Mn–O": 1.61, "Tl–O": 2.81}, "neighbours": {"Tl": "10 O (4 at 2.81, 2 at 2.82 and 4 at 3.16 Å)", "Mn1": "6 O (2 at 1.89 and 4 at 1.92 Å) [MnO₆ octahedron]", "Mn2": "4 O (1 at 1.61 and 3 at 1.69 Å) [MnO₄ tetrahedron, angles 107 to 114°]", "O1": "2 Mn at 1.69 and 1.89 Å (134° apart)", "O2": "1 Mn at 1.61 Å and 3 Tl (1 at 2.82 and 2 at 3.16 Å)", "O3": "2 Mn at 1.69 and 1.92 Å (132° apart) and 1 Tl at 2.81 Å"}, "shortest_distances_of_other_pairs_Å": {"Mn–Mn": 3.29, "Tl–Mn": 3.62}, "lowest_mixture_of_other_formulas": [{"formula": "MnO2", "space_group": "P4_2/mnm", "share_of_atoms": 0.5, "formation_energy_eV_per_atom": -1.836, "structure_is_from": "the Materials Project"}, {"formula": "Tl2Mn2O7", "space_group": "Fd-3m", "share_of_atoms": 0.458, "formation_energy_eV_per_atom": -1.427, "structure_is_from": "the Materials Project"}, {"formula": "O2", "share_of_atoms": 0.042}], "energy_above_that_mixture_meV_per_atom": 302}, "structure": {"cell": {"a": 8.049, "b": 5.427, "c": 7.717, "beta": 97.22}, "sites": [["Tl", "2a", 0, 0, 0], ["Mn", "2c", 0, 0, 0.5], ["Mn", "4i", 0.3872, 0, 0.6965], ["O", "4i", 0.2364, 0, 0.5234], ["O", "4i", 0.3182, 0, 0.8831], ["O", "8j", -0.0041, 0.2446, 0.3204]], "relaxed_in": "r²SCAN+U (U = 1.7 eV on Mn)", "before_relaxation": {"source": "a guess, made by putting other elements into another crystal's structure, and relaxing or resizing it with learned potentials", "space_group": "C2/m", "cell": {"a": 8.26, "b": 5.341, "c": 7.723, "beta": 94.81}, "sites": [["Tl", "2a", 0, 0, 0], ["Mn", "2c", 0, 0, 0.5], ["Mn", "4i", 0.3748, 0, 0.6968], ["O", "4i", 0.2273, 0, 0.5333], ["O", "4i", 0.3063, 0, 0.8863], ["O", "8j", 0.0086, 0.2437, 0.3232]]}}, "notes_on_the_results": {"notes": ["Through its 10 O, Tl shares edges with 6 Tl and 6 Mn, and corners with 2 Mn. Through its 6 O, Mn1 shares edges with 2 Tl, and corners with 6 Mn (Mn–O–Mn 132 to 134°). Through its 4 O, Mn2 shares edges with 2 Tl, and corners with 1 Tl and 3 Mn (Mn–O–Mn 132 to 134°).", "The magnetic order is undecided, since the lowest states are too close to rank with confidence.", "Occupations of the d shells' natural orbitals, out of 1 for each spin, with U = 1.7 eV on Mn: Mn1, majority 0.98 × 3, 0.58, 0.56 and minority 0.27, 0.26, 0.11 × 2, 0.09; Mn2, majority 0.93, 0.88, 0.53, 0.52, 0.50 and minority 0.40, 0.39 × 2, 0.29, 0.27.", "The electrons with a U may settle in several states, and this is the lowest that a search found in this cell.", "Its Fermi level lies about 0.4 eV below a gap of about 0.3 eV, with 1 hole between them for every 12 atoms.", "The crystal comes out as a metal with its U, which suits insulators: a U favours moments, and an order of charges or orbitals that would open a gap can be missed."]}, "run_times": {"relaxation_and_ground_state": ["The learned potential PET-OMat, first guess at the structure, which DFT may not use (12 atoms): 7 s on 4 vCPUs (Intel Xeon).", "Our DFT code, r²SCAN+U single point, 22 runs (12 atoms): from 10 s (30 k-points, spin-polarised, light settings) to 37 s (63 k-points, spin-polarised) on 4 vCPUs (Intel Xeon), summing to 8.1 min.", "Our DFT code, r²SCAN+U single point, 15 runs (spin-polarised, light settings): from 7 s (24 atoms, 60 k-points) to 26 s (48 atoms, 36 k-points) on 16 vCPUs (Intel Xeon), summing to 3.4 min.", "Our DFT code, r²SCAN+U search for the lowest filling of the orbitals, 2 runs (12 atoms, 18 k-points, spin-polarised, light settings): 19 to 22 s each on 4 vCPUs (Intel Xeon).", "Our DFT code, r²SCAN+U relaxation, 13 runs (spin-polarised): from 33 s (12 atoms, 576 k-points, 2 steps) to 6.0 min (48 atoms, 81 k-points, 9 steps) on 16 vCPUs (Intel Xeon), summing to 20 min.", "Our DFT code, r²SCAN+U single point with band energies, 3 runs (12 atoms, 576 k-points, spin-polarised): from 24 s (bands at 45 k-points) to 50 s (bands at 369 k-points) on 16 vCPUs (Intel Xeon), summing to 1.8 min.", "Our DFT code, r²SCAN+U single point with density of states (12 atoms, 108 k-points, 864-point k-mesh for the density of states, spin-polarised): 17 s on 16 vCPUs (Intel Xeon).", "Our DFT code, r²SCAN+U+SOC single point with density of states (12 atoms, 108 k-points, 864-point k-mesh for the density of states): 77 s on 16 vCPUs (Intel Xeon).", "Together these used 7.6 vCPU-hours."]}}